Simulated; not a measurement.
{"formula": "Rb3Ag2MnCl9", "space_group": "P-3m1", "property": "relaxed structure and formation energy", "method": {"name": "r²SCAN+U+rVV10 (U = 1.7 eV on Mn)", "program": "dft", "known_error": "On oxides and halides with a U in our tests, it missed measured formation enthalpies by 0.03 eV per atom and volumes by 2% on average. Its competing phases and elements may have used any of our builds. Put on one zero, their energies agreed within 0.13 meV per atom in nine of ten, but about one magnetic run in fifty ended in another state."}, "notes": ["A learned potential took the relaxation's first steps, and DFT finished it. No distortion of lower symmetry was looked for, except any that an order of spins or orbitals brings, so the crystal may be unstable against one.", "The hull is built from a list of measured and predicted phases of these elements, in the same method. Most of those were relaxed by a learned potential and then loosely by DFT, which in a few left the potential's cell as it was.", "The energies of the metals with a U, and of O₂, F₂ and Cl₂, each have a shift that is fitted to measured formation enthalpies.", "The states at the Fermi level are averaged over about 0.1 eV.", "A label such as Rb1 counts that element's sites, in the structure's order.", "The formation energy is relative to bcc Rb, fcc Ag, Mn's fitted energy and Cl₂'s fitted energy.", "Our list of phases has no other structure of this formula, so none was compared.", "r²SCAN+U+rVV10 can choose the wrong magnetic order, or give one to a crystal that really has none."], "caution": "Some of these results are doubtful; see the notes after them.", "values": {"formation_energy_eV_per_atom": -1.504, "energy_above_hull_meV_per_atom": 9, "band_gap_eV": 0.0, "states_at_fermi_level_per_eV_per_atom": 0.29, "unenhanced_sommerfeld_coefficient_mJ_per_K2_per_mol_of_atoms": 0.68, "density_g_per_cm3": 3.66, "volume_Å3_per_atom": 25.57, "magnetic_order": "antiferromagnetic", "kind_of_order_is_decided_in_this_method": true, "net_moment_μB_per_formula_unit": 0.0, "dimensions_of_bonding": 3, "is_polar": false, "nearest_neighbours_Å": {"Mn–Cl": 2.44, "Ag–Cl": 2.53, "Rb–Cl": 3.53}, "neighbours": {"Rb1": "12 Cl (6 at 3.56 and 6 at 3.58 Å) [RbCl₁₂ cuboctahedron]", "Rb2": "12 Cl (3 at 3.53, 6 at 3.56 and 3 at 3.59 Å) [RbCl₁₂ cuboctahedron]", "Ag": "6 Cl (3 at 2.53 and 3 at 2.59 Å) [AgCl₆ octahedron]", "Mn": "6 Cl at 2.44 Å [MnCl₆ octahedron]", "Cl1": "2 Ag at 2.53 Å (180° apart) and 4 Rb (2 at 3.53 and 2 at 3.56 Å)", "Cl2": "1 Mn at 2.44 Å, 1 Ag at 2.59 Å (Mn–Cl–Ag 180°) and 4 Rb (2 at 3.56, 1 at 3.58 and 1 at 3.59 Å)"}, "lowest_mixture_of_other_formulas": [{"formula": "Rb2AgMnCl6", "space_group": "Fm-3m", "share_of_atoms": 0.667, "formation_energy_eV_per_atom": -1.621, "structure_is_from": "Alexandria"}, {"formula": "RbAgCl3", "space_group": "Pm-3m", "share_of_atoms": 0.333, "formation_energy_eV_per_atom": -1.298, "structure_is_from": "the Materials Project"}], "energy_above_that_mixture_meV_per_atom": 9}, "structure": {"cell": {"a": 7.117, "c": 8.743}, "sites": [["Rb", "1a", 0, 0, 0], ["Rb", "2d", "1/3", "2/3", 0.328], ["Ag", "2d", "1/3", "2/3", 0.831], ["Mn", "1b", 0, 0, 0.5], ["Cl", "3e", 0.5, 0, 0], ["Cl", "6i", 0.1617, 0.8383, 0.66]], "relaxed_in": "r²SCAN+U+rVV10 (U = 1.7 eV on Mn)", "before_relaxation": {"source": "a calculated one from the Alexandria database", "space_group": "P-3m1", "cell": {"a": 7.258, "c": 8.887}, "sites": [["Rb", "1a", 0, 0, 0], ["Rb", "2d", "1/3", "2/3", 0.3138], ["Ag", "2d", "1/3", "2/3", 0.8279], ["Mn", "1b", 0, 0, 0.5], ["Cl", "3e", 0.5, 0, 0], ["Cl", "6i", 0.1555, 0.8445, 0.6532]]}}, "notes_on_the_results": {"notes": ["Through its 6 Cl, Ag shares corners with 3 Ag (Ag–Cl–Ag 180°) and 3 Mn. Through its 6 Cl, Mn shares corners with 6 Ag. That count leaves out Rb.", "Occupations of the d shells' natural orbitals, out of 1 for each spin, with U = 1.7 eV on Mn: Mn, majority 1.00 × 3, 0.91 × 2 and minority 0.14 × 2, 0.04 × 3.", "The electrons with a U may settle in several states, and this is the lowest that a search found in this cell.", "Its Fermi level lies about 0.6 eV below a gap of about 3.0 eV, with 4 holes between them for every 30 atoms.", "The crystal comes out as a metal with its U, which suits insulators: a U favours moments, and an order of charges or orbitals that would open a gap can be missed."]}, "run_times": {"relaxation_and_ground_state": ["The learned potential PET-OMat, first guess at the structure, which DFT may not use (15 atoms): 10 s on 4 vCPUs (Intel Xeon).", "r²SCAN+U+rVV10 single point, 9 runs (spin-polarised): from 16 s to 44 s (both of those: 15 atoms, 36 k-points) on 4 vCPUs (Intel Xeon), summing to 4.1 min.", "r²SCAN+U+rVV10 single point, 17 runs (spin-polarised): from 7 s (30 atoms, 36 k-points, light settings) to 41 s (30 atoms, 72 k-points, light settings) on 16 vCPUs, summing to 5.0 min.", "r²SCAN+U+rVV10 search for the lowest filling of the orbitals, 2 runs (spin-polarised, light settings): 19 s (15 atoms, 9 k-points) and 43 s (30 atoms, 4 k-points) on 4 vCPUs (Intel Xeon).", "r²SCAN+U+rVV10 relaxation (15 atoms, 135 k-points, spin-polarised, 5 steps): 13 s on 16 vCPUs (AMD EPYC).", "r²SCAN+U+rVV10 single point (30 atoms, 144 k-points, spin-polarised): 90 s on 16 vCPUs (AMD EPYC).", "r²SCAN+U+rVV10 single point with band energies (30 atoms, 144 k-points, bands at 51 k-points, spin-polarised): 30 s on 16 vCPUs (AMD EPYC).", "Together these used 2.3 vCPU-hours."]}}